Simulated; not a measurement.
{"material": "amorphous Zn₅₅Sn₂₁Ga₁₃Al₁₁ oxide", "nominal_atomic_percent": {"Al": 4.72, "Ga": 5.58, "O": 57.08, "Sn": 9.01, "Zn": 23.61}, "how_its_cells_were_made": "The learned potential PET-MAD-S 1.6 cooled 6 melts of about 99 atoms (starting temperature 3100 to 3500 K) at 69 to 230 K/ps, with its pressure corrected to DFT's, to 45% of their starting temperature, and then to 300 K in a few ps. VASP, in r²SCAN+rVV10 without spin, then relaxed each glass's atoms and volume at 0 K. Springs kept the hot anions from pairing. So fast a quench leaves more disorder than a real glass has, and the composition may really crystallise or unmix.", "cell": "Number 1 of 6. One cell's values scatter about the glass's.", "atoms_in_the_cell": {"Al": 5, "Ga": 5, "O": 56, "Sn": 9, "Zn": 23}, "structure": {"method": "A learned potential's quench, last relaxed in r²SCAN+rVV10 by our DFT code.", "cubic_cell_side_angstrom": 10.608, "positions_angstrom": {"Al": [[8.02, 4.74, 7.93], [5.31, 5.07, 3.66], [4.54, 7.88, 4.28], [9.05, 5.68, 10.43], [6.83, 2.59, 2.99]], "Ga": [[2.18, 10.42, 8.95], [8.23, 8.3, 4.01], [4.15, 8.19, 9.43], [1.71, 6.11, 10.48], [10.1, 6.02, 2.7]], "O": [[0.5, 2.36, 2.51], [6.48, 10.2, 0.27], [7.54, 2.06, 1.41], [4.88, 4.45, 10.38], [1.23, 7.7, 5.42], [7.02, 9.02, 2.84], [0.0, 10.35, 6.96], [2.9, 9.09, 7.41], [5.47, 0.53, 6.93], [7.51, 3.08, 7.41], [9.82, 2.02, 0.03], [0.47, 7.51, 2.37], [2.06, 1.32, 10.26], [5.46, 1.83, 9.45], [10.57, 6.72, 0.03], [10.47, 2.14, 5.43], [3.52, 2.06, 1.73], [8.94, 8.25, 7.76], [6.72, 5.95, 7.94], [5.77, 3.88, 2.42], [9.02, 9.25, 0.7], [7.05, 8.57, 5.45], [4.58, 9.62, 4.78], [1.79, 10.49, 4.67], [1.71, 4.57, 9.41], [3.77, 6.59, 8.5], [5.28, 6.75, 3.14], [0.6, 5.08, 3.79], [2.49, 1.09, 7.62], [9.82, 9.22, 4.16], [5.21, 7.59, 0.31], [2.45, 7.83, 0.01], [5.93, 1.35, 3.79], [8.02, 0.56, 8.92], [10.54, 2.99, 8.12], [8.59, 6.55, 3.59], [0.94, 6.89, 7.95], [9.43, 5.45, 8.74], [9.54, 4.84, 1.35], [1.26, 9.91, 1.92], [8.38, 3.27, 3.6], [1.98, 4.97, 6.43], [3.93, 10.08, 9.67], [2.98, 7.81, 3.35], [3.65, 4.49, 3.96], [6.33, 4.8, 5.04], [8.09, 0.8, 5.41], [4.47, 3.94, 7.27], [3.53, 1.87, 5.26], [2.66, 5.51, 1.42], [0.58, 9.71, 9.52], [7.67, 6.69, 0.23], [5.81, 8.64, 8.45], [7.82, 4.15, 9.83], [9.17, 4.79, 6.38], [4.26, 6.91, 5.73]], "Sn": [[3.22, 0.02, 6.06], [0.34, 4.98, 7.57], [7.07, 8.43, 0.96], [6.39, 10.5, 5.15], [0.39, 8.65, 0.59], [6.03, 10.54, 8.92], [2.59, 7.1, 6.85], [1.21, 8.86, 3.72], [9.39, 2.91, 1.77]], "Zn": [[3.98, 1.3, 0.0], [8.34, 0.44, 0.37], [0.6, 3.29, 4.21], [0.94, 2.75, 9.79], [1.65, 1.13, 1.58], [7.19, 7.83, 7.34], [5.64, 2.47, 7.45], [8.73, 2.41, 8.95], [8.18, 5.09, 4.75], [6.06, 5.97, 9.91], [9.95, 0.21, 5.19], [10.53, 8.27, 6.76], [9.46, 9.93, 8.48], [3.88, 4.0, 1.45], [6.37, 3.17, 0.01], [2.33, 5.82, 3.47], [8.61, 2.64, 5.83], [3.78, 7.23, 1.59], [0.72, 1.56, 7.05], [5.39, 5.55, 6.59], [3.24, 3.68, 5.75], [4.05, 1.84, 3.49], [3.64, 4.59, 8.87]]}}, "density": {"method": "The volume that VASP's r²SCAN+rVV10 gave after the learned potential's quench.", "known_error": "It was 4% from the measured density (root mean square) in 45 oxide glasses and dense films.", "g_per_cm3": 5.5}, "thermal_conductivity": {"method": "Calculated by the harmonic theory of Allen and Feldman, in r²SCAN+rVV10 without spin, by our plane-wave PAW DFT code. That relaxed the cell's atoms again at its volume, to 0.003 eV/Å, and found its force constants by perturbation theory, at 500 eV and Γ. They were interpolated to 4×4×4 wavevectors, with the long-ranged forces of the Born charges. A mode's diffusivity sums its couplings to the others by the heat flux, and we gave that sum's delta function a Gaussian's standard deviation of 1.1 meV, which is four spacings of the lower half of the modes. The modes have Bose–Einstein statistics, and the structure is frozen at every temperature. Anharmonicity, the long free paths of sound waves, any electrons' heat and a film's interfaces are left out.", "known_error": "It usually reads low, and it failed its check on films. For about 55 bulk oxide glasses at room temperature, it gave a median 0.8 of the measured value, and 0.65 to 1.1 for eight in ten. About a quarter of those were measured as diffusivities, which we multiplied by our own heat capacities. For 19 oxide and nitride films the median was 0.8 too, but that range was 0.5 to 1.6, and it predicted the changes between one laboratory's films no better than assuming none. In–Zn and In–Ga–Zn oxides read 0.45 to 0.75, and no oxide of Hf or Zr could be checked. Other temperatures are nearly unchecked, and the cold values can be much lower still, as Si₃N₄'s was at 100 K.", "at_300_k_w_per_m_k": 0.774, "along_x_y_and_z_at_300_k_w_per_m_k": [0.784, 0.811, 0.727], "by_temperature_w_per_m_k": {"100 K": 0.442, "150 K": 0.577, "200 K": 0.667, "250 K": 0.73, "300 K": 0.774, "400 K": 0.828, "500 K": 0.857, "600 K": 0.875}}, "dielectric_response": {"method": "Perturbation theory in r²SCAN+rVV10 by our DFT code, on a shifted 2×2×2 mesh, with the ions' part from the harmonic modes at Γ. One soft mode can dominate that part in a cell.", "known_error": "These weren't themselves checked against measurements. In 356 oxide cells both constants were a median 2% above those of a method in VASP, whose static constant erred by about 25% against measured oxides. That one was 1.6 to 1.8 times too high for five of nine films with much La or Zr, and only 0.4 to 0.6 of the four highest measured constants, those of Nb₂O₅, SrTa₂O₆, LaLuO₃ and a bismuth borate.", "electronic_dielectric_constant": 3.9, "static_dielectric_constant": 12.5, "mean_born_charges_e": {"Al": 2.8, "Ga": 2.96, "O": -2.01, "Sn": 3.93, "Zn": 2.11}}, "notes_on_the_results": {"remarks": ["1 of the 6 melts showed Bragg peaks at first, and ended amorphous only when cooled again, faster."]}, "run_times": ["r²SCAN+rVV10 relaxation, perturbation theory with a field and Allen–Feldman sums in our DFT code (98 atoms): 600 s on 16 vCPUs (AMD EPYC)."]}